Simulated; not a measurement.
{"formula": "AcAlIrO6", "space_group": "P312", "property": "magnetic ground state among collinear orders", "method": {"name": "r²SCAN", "program": "dft", "known_error": "On insulators without a U in our tests, it told rightly whether a magnet has a net moment or is an antiferromagnet in 124 of 135, missed measured ordered moments by 0.4 μB on average, and gave an order to 9 of 22 that really have none."}, "notes": ["The moments are spins alone, and a site's is that within a sphere whose radius is about 0.4 of its atom's shortest bond. That holds only a third to three quarters of a 4d or 5d ion's spin.", "The values with spin–orbit coupling rest on a further run, with no atom moved and the spins started along c. All the others leave it out.", "With spin–orbit coupling a gap in r²SCAN is usually too narrow, so it needn't be nearer the real one than the gap without.", "The magnetic orders were compared without spin–orbit coupling, which is strong on Ir, and can change which is lowest."], "caution": "Some of these results are doubtful; see the notes after them.", "values": {"magnetic_order": "antiferromagnetic", "net_moment_μB_per_formula_unit": 0.0, "site_moments_μB": {"Ir": [1.13, -1.13], "O": [0.17, -0.17]}, "with_spin_orbit": {"sizes_of_spin_moments_μB": {"Ir": 1.06, "O": 0.16}}, "without_it_on_the_same_k_points": {"sizes_of_spin_moments_μB": {"Ir": 1.13, "O": 0.17}}, "list_of_orders": [{"order": "the ground state's order (spins opposed in 2/3 of the Ir–Ir pairs at 5.08 Å and half at 5.39 Å)", "energy_meV_per_magnetic_atom": -39}, {"order": "spins opposed in 2/3 of the Ir–Ir pairs at 5.08 Å and none at 5.39 Å", "energy_meV_per_magnetic_atom": -36}, {"order": "spins opposed in 2/3 of the Ir–Ir pairs at 5.08 Å and all at 5.39 Å", "energy_meV_per_magnetic_atom": -34}, {"order": "spins opposed in none of the Ir–Ir pairs at 5.08 Å and all at 5.39 Å", "energy_meV_per_magnetic_atom": -16.3}, {"order": "parallel spins", "energy_meV_per_magnetic_atom": 0}]}, "structure": {"cell": {"a": 5.084, "c": 5.384}, "sites": [["Al", "1a", 0, 0, 0], ["Ac", "1d", "1/3", "2/3", 0.5], ["Ir", "1e", "2/3", "1/3", 0], ["O", "6l", 0.3302, 0.0432, 0.8022]], "relaxed_in": "r²SCAN", "starting_structure": "a calculated one from the Alexandria database"}, "ground_state": {"method": "r²SCAN", "program": "dft", "energy_above_hull_meV_per_atom": 1}, "notes_on_the_results": {"notes": ["By their coarse meshes of k-points, the list's energies can be several meV off.", "The magnetic order is undecided, since the states that were compared may fill their orbitals differently. The values are for the one that ends lowest. Spins are opposed in 2/3 of the Ir–Ir pairs at 5.08 Å and in half at 5.38 Å.", "This is the lowest state found from seven collinear starts. The list's distances and energies, per Ir, are from rougher runs with fewer k-points, on the structure relaxed from parallel spins. With the two compared states relaxed and with the full k-points, this state lies 40 meV per Ir below parallel spins. The list leaves out further states, from −32 up.", "This order drops a symmetry axis through the Ir ions, whose partly filled d level can then take a filling of its orbitals that parallel spins may have missed. So its difference from parallel spins may not be a coupling of the spins, and the order is in doubt.", "In its magnetic order, a distortion shifts atoms by up to 0.09 Å, which is averaged out in the structure that is given.", "The ground state's band edges weren't searched for again with spin–orbit coupling, so its gap with that may be too wide.", "Without a U, the gap in r²SCAN of a compound with moments on an open d shell can be several times too narrow."]}}